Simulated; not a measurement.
{"property": "capture of carriers at a defect's level", "host": "α-quartz SiO₂", "formula": "SiO2", "space_group": "P3_221", "defect": "Mg on a site of Si next to a vacancy of O", "symbol": "Mg_Si–v_O", "level": "(+1/0)", "series": ["Capture at the levels of Mg_Si–v_O in α-quartz SiO₂", "Capture at the (+1/0) level of Mg_Si in α-quartz SiO₂, alone and with a neighbouring defect", "Capture at the (+1/0) level of v_O in α-quartz SiO₂, alone and with a neighbouring defect"], "method": "Every value is calculated by DFT, and not measured, in our plane-wave PAW DFT code. Each is under its method's name: the screened hybrid HSE06; DD-r²SCAN, which is r²SCAN with a share of 1/ε∞ = 0.417 of unscreened exact exchange; the middle-range hybrid HISS; or plain r²SCAN, whose gap is too narrow. The cell has 144 sites, on r²SCAN's lattice, with one mean-value k-point and smooth cutoffs centred on 510 eV (HSE06 and HISS) and 540 eV (DD-r²SCAN and r²SCAN). Each charge's start came from a search of many sites, shapes and spins in r²SCAN and HSE06, on an earlier build. HSE06 relaxed those starts. To find two states that a downhill path joins, one charge's structure is then given the other charge and relaxed. Each method relaxed both states at those spins, and followed each along the line through the minima, with closed shells kept unpolarised. Lower electronic states were searched for at both minima's structures, and not at the other points. The points take a looser SCF tolerance than the default, which moved a test's energy by under 0.2 meV. Where the carrier leaves its orbital on the defect, the difference of the two curves is extended as a straight line. Levels have Kumagai and Oba's correction (Phys. Rev. B 89, 195205), and count from that method's own band edges. The ions beyond the cell are added, as a second vibration that a point charge displaces, to the relaxation energies, Huang–Rhys factors, light, barriers and cross-sections. Cross-sections follow Alkauskas, Yan and Van de Walle (Phys. Rev. B 90, 075202), on each method's anharmonic curves. All take HSE06's electron–phonon coupling with the bands within 26 meV of the edge, uncorrected for the cell's charge, and a point charge's Sommerfeld factor at HSE06's harmonic mean mass. That analysis is by our own code. There is no spin–orbit coupling, dispersion term, vibrational entropy or narrowing of the gap by vibrations.", "lab_check": {"result": "This kind missed most of the marks that were set before it was compared with measurements. Only its levels passed. The figures are HSE06's, mostly for Si, Ge and GaN, and no gate oxide or silicon nitride was checked.", "levels": "Passed in HSE06 and DD-r²SCAN, and missed in the other two. 55 of 57 were found, and missed by 0.13 eV on average (10% of the gap), and by up to 0.67. DD-r²SCAN's missed by 0.13, HISS's by 0.18 and r²SCAN's by 0.28. Differences within a host missed by 0.14 eV, which is 90% of their mean size, though those over 0.2 eV had the right sign in 93% of pairs. The only three in oxides (Ga₂O₃ and ZnO) were all about 0.4 eV too shallow (34 to 71% of their depth). HSE06's gaps of GaN and AlN are 8% too narrow, and the other hybrids' 5 to 16% too wide. Oxides' gaps may be further off.", "relaxation_energies": "Missed. 20 were too large by 0.17 eV on average (53% of the measured mean), as an offset and not a factor, and the other hybrids' were larger still. In GaN about 0.07 eV of that comes from how the measured ones are defined. Changes within a host were good to 28%, and those over 0.1 eV had the right sign in 96% of pairs. Ten phonon energies were 37% too low, largely as they leave out the ions beyond the cell.", "light": "Missed. All 16 energies were too low, by 0.45 eV on average (17%; DD-r²SCAN's missed by 12% and HISS's by 11%) and by up to 1.3 in ZnO, though changes over 0.2 eV within a host all had the right sign. Ten widths in GaN were within 11% on average, but their order was unreliable.", "cross_sections": "Missed badly. 30 of 44 got a value. The 16 that release under three times their relaxation energy were off by a median factor of 10, and by up to 10⁵. The other 14 were off by a median factor of about 6,000, and by up to 10¹⁰ or more, nearly all too low, as were all 7 at attractive centres.", "barriers": "Missed. The cross-sections' own had a value for only 11, which missed by 0.02 eV on average, or as much as their size. Of the 16 classical barriers on the curves, 8 were under 0.1 eV, and the rest were 0.12 to 2.3 eV. So a high barrier or a small cross-section here doesn't show that the real capture is slow."}, "known_error": "A random sample, of 69 levels of 25 defects, was repeated in HSE06 in a cell about twice as large, at one k-point. In gaps over 2 eV the levels moved by 0.3% of the gap on average, the relaxation energies by 1.5% of their mean and the barriers by 5% of theirs. In narrower gaps those were 1.3%, 7% and 27%, the last mostly in a few cases. Cross-sections typically moved under twofold, but at worst by over 10⁵ (in Ge). By the later, fuller set of those repeats, about one in nine distances between the minima, and one in seven Huang–Rhys factors, moved by 10% or more. Searching 26 crossings in all coordinates changed their barriers by about 20% of their mean, and lowered 5 by over 0.1 eV. In a small cell, VASP's HSE06 repeated 172 sums of the two relaxation energies to 0.3% of their mean in the wider gaps, and to 0.5% in the narrower. In one more it ended in another electronic state, and was 55% higher. A barrier that rests on an extended curve is rough. Searching 61 defects again, with three times the random moves, found a lower state at 7 of their 183 stable charges (4%).", "definitions": "Q is the mass-weighted distance along the straight line from the higher charge's minimum (x = 0) to the lower's (x = 1). A charge's relaxation energy is its energy at the other's structure above its own minimum. Its phonon energy is from the cell's curvature along Q about that minimum, and its Huang–Rhys factor counts the phonons in its relaxation. A barrier on the curves is the least classical energy at which the two states meet, with the carrier at its band's edge. Tunnelling or a crossing off the line can make a real activation energy far lower, and a repulsive centre's field adds to it. Marcus's is (released − λ)²/4λ, for the mean relaxation energy λ, where the two are within twofold. A capture is inverted if it releases more than the final charge's relaxation energy. Light's energies are vertical ones, between the level and that band's edge. They're given where they lie in the gap and both charges keep the carrier on the defect, and don't show that it glows. A width is at half height, for a Gaussian. It takes one vibration along the line for all those in the cell, and so is narrower than they would give wherever soft and stiff ones both take part. A cross-section is for direct capture by many phonons alone, into one final structure, and is the coefficient over √(3kT/m), with the density-of-states mass. It leaves out capture through excited or hydrogen-like states, other vibrations, Auger capture and light, so a real one can be far larger. The carrier is taken to be in its band, though many oxides trap holes by themselves. A host's atom between the sites, with an empty site beside it, has sometimes just swung aside by about 1 Å, with its bonds whole. A small v is a vacancy.", "notes_with_values_in_HSE06_unless_they_name_another_method": ["Some of these results are doubtful; see the notes after them."], "band_gap_eV": {"HSE06": 7.82, "DD-r²SCAN": 10.58, "HISS": 8.97, "r²SCAN": 6.61}, "level_above_valence_band_eV": {"HSE06": 1.33, "DD-r²SCAN": 3.15, "HISS": 2.0, "r²SCAN": 0.73}, "distance_between_the_minima_u½Å": {"HSE06": 2.49, "DD-r²SCAN": 2.59, "HISS": 2.56, "r²SCAN": 1.83}, "longest_move_of_an_atom_Å": {"HSE06": 0.25, "DD-r²SCAN": 0.24, "HISS": 0.24, "r²SCAN": 0.21}, "part_of_each_relaxation_energy_from_ions_beyond_the_cell_eV": 0.33, "states": [{"charge": 1, "net_spin_μB": 1, "structure_in_HSE06": "One Mg lies on a 4-fold site of Si, with 3 O at 1.80 to 1.96 Å. One Si lies between the sites, with 4 O at 1.58 to 1.81 Å. A 2-fold site of O is empty, 1.70 Å from the Mg and 3.04 Å from the Si. A 4-fold site of Si is empty, 3.10 Å from the Mg and 1.42 Å from the Si. The two empty sites are 1.62 Å apart. Those two atoms are 4.48 Å apart.", "relaxation_energy_eV": {"HSE06": 0.89, "DD-r²SCAN": 1.53, "HISS": 1.36, "r²SCAN": 0.67}, "phonon_energy_meV": {"HSE06": 32, "DD-r²SCAN": 37, "HISS": 37, "r²SCAN": 30}, "Huang_Rhys_factor": {"HSE06": 20.0, "DD-r²SCAN": 35.0, "HISS": 30.0, "r²SCAN": 14.0}}, {"charge": 0, "net_spin_μB": 0, "structure_in_HSE06": "One Mg lies on a 4-fold site of Si, with 3 O at 1.82 to 1.84 Å. One Si lies between the sites, with 4 O at 1.58 to 1.81 Å. A 2-fold site of O is empty, 1.81 Å from the Mg and 3.05 Å from the Si. A 4-fold site of Si is empty, 3.26 Å from the Mg and 1.44 Å from the Si. The two empty sites are 1.62 Å apart. Those two atoms are 4.66 Å apart.", "relaxation_energy_eV": {"HSE06": 1.45, "DD-r²SCAN": 1.7, "HISS": 1.67, "r²SCAN": 0.75}, "phonon_energy_meV": {"HSE06": 41, "DD-r²SCAN": 45, "HISS": 45, "r²SCAN": 32}, "Huang_Rhys_factor": {"HSE06": 30.0, "DD-r²SCAN": 33.0, "HISS": 33.0, "r²SCAN": 16.0}}], "electron_capture": {"reaction": "Mg_Si–v_O(+1) + e⁻ → Mg_Si–v_O(0)", "centre": "attractive", "energy_released_eV": {"HSE06": 6.49, "DD-r²SCAN": 7.43, "HISS": 6.98, "r²SCAN": 5.88}, "barrier_on_the_curves_eV": {"HSE06": "over 2.5", "DD-r²SCAN": "over 2.5", "HISS": "over 2.5", "r²SCAN": "over 2.5"}, "Marcus's_barrier_eV": {"HSE06": "over 2.5", "DD-r²SCAN": "over 2.5", "HISS": "over 2.5", "r²SCAN": "over 2.5"}, "emitted_light_eV": {"HSE06": 5.03, "DD-r²SCAN": 5.73, "HISS": 5.3, "r²SCAN": 5.12}, "its_width_at_0_K_eV": {"HSE06": 0.7, "DD-r²SCAN": 0.73, "HISS": 0.72, "r²SCAN": 0.56}, "absorbed_light_that_frees_the_carrier_eV": {"HSE06": 7.38, "DD-r²SCAN": 8.97, "HISS": 8.33, "r²SCAN": 6.55}, "doubts_on_the_cross_section": "In HSE06 the capture releases over three times its relaxation energy, where one vibration gives far too little, and other routes usually take over. An attractive centre often captures much faster through its hydrogen-like states.", "direct_multiphonon_cross_section_at_300_K_cm²": {"HSE06": "under 1e-24", "DD-r²SCAN": "under 1e-24", "HISS": "under 1e-24", "r²SCAN": "under 1e-24"}, "in_HSE06": {"coupling_eV_per_u½Å": 0.016, "coupling_taken_at": "Mg_Si–v_O(0)", "Sommerfeld_factor_at_300_K": 25.0}}, "hole_capture": {"reaction": "Mg_Si–v_O(0) + h⁺ → Mg_Si–v_O(+1)", "centre": "neutral", "energy_released_eV": {"HSE06": 1.33, "DD-r²SCAN": 3.15, "HISS": 2.0, "r²SCAN": 0.73}, "barrier_rests_on_an_extended_curve_in": "DD-r²SCAN, HISS and r²SCAN", "barrier_on_the_curves_eV": {"HISS": 0.06, "r²SCAN": 0.0}, "Marcus's_barrier_eV": {"HSE06": 0.01, "DD-r²SCAN": 0.36, "HISS": 0.04, "r²SCAN": 0.0}, "emitted_light_eV": {"HSE06": 0.45, "DD-r²SCAN": 1.61, "HISS": 0.64, "r²SCAN": 0.06}, "its_width_at_0_K_eV": {"DD-r²SCAN": 0.67}, "absorbed_light_that_frees_the_carrier_eV": {"HSE06": 2.79, "DD-r²SCAN": 4.85, "HISS": 3.67, "r²SCAN": 1.49}, "doubts_on_the_cross_section": "In HSE06 and HISS the curves cross close to the minimum at which the coupling was taken, where a coupling that is linear in the move vanishes, so the cross-section may be off tenfold or more, mostly by being too small.", "direct_multiphonon_cross_section_at_300_K_cm²": {"HSE06": 2.4e-17, "DD-r²SCAN": 3e-20, "HISS": 3.4e-17}, "its_range_among_the_hybrids_in_decades": 3.1, "in_HSE06": {"coupling_eV_per_u½Å": 0.017, "coupling_taken_at": "Mg_Si–v_O(0)", "Sommerfeld_factor_at_300_K": 1.0, "coefficient_at_300_K_cm³_per_s": 1.4e-10, "cross_section_cm²": {"150 K": 2.4e-17, "450 K": 2.7e-17}, "its_activation_energy_near_300_K_eV": 0.01}}, "agreement_between_methods": {"the_level_lies": {"in the gap's lower half": "HSE06, DD-r²SCAN, HISS and r²SCAN"}, "the_lower_barrier_on_the_curves_is": {"the hole's": "HSE06, DD-r²SCAN, HISS and r²SCAN"}, "the_electron's_capture_is": {"inverted": "HSE06, DD-r²SCAN, HISS and r²SCAN"}, "the_hole's_capture_is": {"inverted": "HSE06, DD-r²SCAN, HISS and r²SCAN"}, "range_of_λ_among_the_hybrids_as_percent_of_its_mean": 31}, "atoms_in_HSE06": {"orbital_that_takes_the_carrier": "By Löwdin's projections at x = 0.5 and one k-point, which can make like atoms differ, it has 62% on O7 (mostly p), 12% on O4 (mostly p), 8% on O5 (mostly p) and 6% on O9 (mostly p), and 2% on the half of the atoms that is furthest from the defect.", "bonds_and_near_distances_that_change_most_Å_from_+1_to_0": ["Mg1–Si1 4.479 → 4.661", "O7–Mg1 1.960 → 1.835", "Si2–O7 1.670 → 1.558", "Si2–O8 1.600 → 1.650", "Si2–O9 1.596 → 1.639", "O5–Mg1 1.799 → 1.839", "Si2–O10 1.587 → 1.624"], "shortest_distances_between_a_vacancy's_neighbours_Å": ["Mg–Si 4.48 → 4.66 (3.06 in the perfect crystal)"], "columns": "atom | place at x = 0, in Å from the defect's middle | move to x = 1, in Å | moments at x = 0 and 1, in μB | Bader charges likewise", "nearest_atoms": ["Mg1 | 1.04 -1.61 1.25 | 0.20 -0.02 0.09 | 0.01 0.00 | 1.76 1.75", "Si1 | -1.24 1.16 -1.43 | -0.01 0.01 0.00 | 0.00 0.00 | 3.32 3.32", "O1 | -1.59 -0.38 -1.48 | -0.02 0.01 -0.01 | 0.00 0.00 | -1.67 -1.66", "O2 | -1.60 1.79 -0.02 | 0.00 0.01 0.00 | 0.00 0.00 | -1.68 -1.68", "O3 | 0.29 1.36 -1.85 | -0.02 0.00 -0.01 | 0.00 0.00 | -1.67 -1.67", "O4 | 0.06 -1.87 2.74 | -0.04 -0.06 -0.09 | 0.05 0.00 | -1.63 -1.66", "O5 | 1.26 -2.46 -0.32 | -0.09 -0.02 0.04 | 0.02 0.00 | -1.64 -1.66", "O6 | -2.14 2.14 -2.65 | -0.02 0.02 0.00 | 0.00 0.00 | -1.70 -1.70", "O7 | 2.74 -1.16 2.12 | 0.14 0.01 -0.11 | 0.78 0.00 | -0.97 -1.66", "Si2 | 3.69 -1.90 3.29 | 0.00 0.08 -0.11 | 0.03 0.00 | 3.34 3.33", "O8 | 3.06 -3.24 3.89 | 0.02 0.04 -0.06 | 0.00 0.00 | -1.67 -1.68", "O9 | 5.02 -2.16 2.45 | 0.17 0.03 0.17 | 0.06 0.00 | -1.64 -1.67", "O10 | 3.78 -0.81 4.43 | 0.04 -0.04 0.04 | 0.03 0.00 | -1.65 -1.68"]}, "curves_in_HSE06": {"columns": "x | Q in u½Å | the cell's energy in eV above its own minimum, of Mg_Si–v_O(+1) | of Mg_Si–v_O(0). Brackets mark a point that the curve leaves out, as one charge's electrons are changing their state there or before it, and a dash one that wasn't obtained.", "points": ["-1.74 | -4.32 | 2.607 | 7.190", "-1.29 | -3.20 | 1.406 | 5.170", "-0.85 | -2.12 | 0.607 | 3.517", "-0.44 | -1.10 | 0.160 | 2.220", "0.00 | 0.00 | 0.000 | 1.122", "0.25 | 0.62 | 0.046 | 0.651", "0.50 | 1.24 | 0.170 | 0.298", "0.75 | 1.86 | 0.344 | 0.077", "1.00 | 2.49 | 0.555 | 0.000", "1.34 | 3.33 | 0.921 | 0.152", "1.67 | 4.15 | (1.449) | 0.612", "2.00 | 4.98 | – | 1.409", "2.34 | 5.83 | – | 2.606"]}, "host_crystal": {"primitive_cell_Å": ["4.9192 0.0000 0.0000", "-2.4596 4.2602 0.0000", "0.0000 0.0000 5.4160"], "supercell_matrix": [[-2, 1, 0], [-2, -3, 0], [2, 1, 2]], "nearest_image_Å": 13, "means_over_directions_in_r²SCAN": {"optical_permittivity": 2.4, "static_permittivity": 4.5, "mean_longitudinal_optical_phonon_meV": 124}, "masses_of_one_band_and_valley_in_HSE06": {"electron": {"density_of_states": 0.49, "harmonic_mean": 0.49}, "hole": {"density_of_states": 4.2, "harmonic_mean": 3.0}}}, "notes_on_the_results": {"notes_with_values_in_HSE06_unless_they_name_another_method": ["In HSE06 the carrier moves to other atoms on the way to the valence band, and the curves follow it. Its first orbital might give a lower barrier.", "In HISS the carrier changes its orbital on the defect between the minima. The curves keep to one orbital, so barriers beyond that change are less sure.", "A level that involves a strongly relaxed state can depend on the cell. "]}, "run_times": ["HSE06 relaxation and search for lower electronic states in our DFT code, 3 runs (143 atoms): 17 to 22 s each on one H100.", "HSE06 in our DFT code: both charges' relaxations, the points of both curves, and the searches for lower electronic states (143 atoms): 117 s on one H100.", "HSE06 relaxation of the perfect supercell, and band edges in the primitive cell, in our DFT code (144 atoms): 15 s on one H200.", "HSE06 electron–phonon couplings with the band edges in our DFT code (143 atoms): 133 s on one H100.", "DD-r²SCAN in our DFT code: both charges' relaxations, the points of both curves, and the searches for lower electronic states (143 atoms): 202 s on one H100.", "DD-r²SCAN relaxation of the perfect supercell, and band edges in the primitive cell, in our DFT code (144 atoms): 14 s on one H200.", "HISS in our DFT code: both charges' relaxations, the points of both curves, and the searches for lower electronic states (143 atoms): 175 s on one H100.", "HISS relaxation of the perfect supercell, and band edges in the primitive cell, in our DFT code (144 atoms): 24 s on one H200.", "r²SCAN in our DFT code: both charges' relaxations, the points of both curves, and the searches for lower electronic states (143 atoms): 548 s on 32 vCPUs (AMD EPYC 9755).", "r²SCAN relaxation of the perfect supercell, and band edges in the primitive cell, in our DFT code (144 atoms): 10 s on 32 vCPUs (AMD EPYC)."]}